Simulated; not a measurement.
{"material": "amorphous In₆₅Ga₂₃Ge₁₂ oxide", "family": "amorphous oxide semiconductors", "design": {"base": "In", "second": "Ge", "second_percent": 12, "third": "Ga", "third_percent": 23, "fourth": null, "fourth_percent": 0}, "nominal_atomic_percent": {"Ga": 8.98, "Ge": 4.69, "In": 25.39, "O": 60.94}, "method": "One cell of this glass, which learned potentials quenched from the melt and DFT then relaxed. One cell's values scatter about the glass's. Springs kept the hot anions from pairing. So fast a quench leaves more disorder than a real glass has, and the composition may really crystallise or unmix. VASP then calculated the cells in r²SCAN+rVV10 at one k-point, without spin. A cell counts as relaxed if no force is over 0.15 eV/Å. A learned potential proposes how the ions follow a strain or a field, and directions in which it slides are pinned. That can leave one cell's modulus a fifth too high. The moduli are Voigt's averages, an upper bound. Neighbours are counted within 1.32 times the cation's usual distance to its three nearest anions, and their means are over the cations. The mean bond length averages each kind of bond's median. The formation energy is from the elements' crystals and molecules, whose runs had their own cutoff and k-meshes, with no correction. The electrons' responses are plain r²SCAN's. ε∞ is from our DFT code, by perturbation theory on a 3×3×3 mesh, with the cells as VASP had relaxed them. The ions' part of κ is VASP's, with Born charges from a finite field at one k-point. The spectrum is VASP's, of independent electrons on a 3×3×3 mesh, with the empty bands raised by HSE06's shift. Tauc's line is fitted where α is 30,000 to 200,000 per cm, and no gap is given where it ends well below the cells' lowest transitions. The index is at 633 nm, from our DFT code's ε∞, with that spectrum's dispersion.", "check_against_measurements": {"summary": "Against measurements on dense films and bulk glasses of oxides and oxynitrides, this method's mean error, and its root-mean-square error in a change, were: density 1% low and 5% (45 cases); Young's modulus 18% low and 21% (29 cases); index 1% high and 3% (34 cases); dielectric constant κ 3% low and 37% (76 cases); Tauc gap 13% low and 23% (31 cases, and 1 with no value). Over amorphous materials of all sorts, they were 1% high and 2% for 50 bond lengths, and 1% high and 13% for 53 coordination numbers. No formation energy or thermal conductivity was compared. Those cases had ε∞ from VASP's finite field at one k-point, so the index and κ with our DFT code's ε∞ haven't been compared with measurements.", "properties": {"density": {"bar": "met", "least_change_taken_as_resolved": "12%"}, "Young's modulus": {"bar": "missed, with an error in a change of 21% (23% among films), against a bar of 11% and 64% for predicting no change", "least_change_taken_as_resolved": "26%"}, "refractive index": {"bar": "missed, with an error in a change of 4.1% among films, against a bar of 3.5% and 19% for predicting no change", "least_change_taken_as_resolved": "7%"}, "dielectric constant κ": {"bar": "missed, with an error in a change of 37% (45% among films), against a bar of 15% and 90% for predicting no change", "least_change_taken_as_resolved": "57%"}, "mean bond length": {"bar": "missed, with an error in a change of 2.7% among films, against a bar of 2% and 22% for predicting no change", "least_change_taken_as_resolved": "4%"}, "mean coordination number": {"bar": "missed, with an error in a change of 13% (15% among films), against a bar of 10% and 69% for predicting no change", "least_change_taken_as_resolved": "17%"}}}, "atoms_in_the_cell": {"Ga": 9, "Ge": 4, "In": 25, "O": 59}, "density_g_per_cm3": 6.276, "youngs_modulus_gpa": 107.863, "mean_coordination": 5.316, "mean_bond_length_angstrom": 2.065, "formation_energy_ev_per_atom": -1.835, "static_dielectric_constant": 14.736, "refractive_index": 2.079, "bulk_modulus_gpa": 97.49, "shear_modulus_gpa": 40.994, "electronic_dielectric_constant": 4.12, "hse06_gap_between_levels_at_gamma_ev": 2.548, "failures": [], "structure_from_the_learned_potential": {"cubic_cell_side_angstrom": 10.787, "positions_angstrom": {"Ga": [[3.136, 2.807, 9.431], [10.741, 0.76, 2.322], [7.274, 1.121, 4.394], [7.184, 10.247, 7.093], [9.885, 10.549, 5.08], [4.968, 2.804, 3.445], [1.678, 0.365, 7.271], [4.459, 5.532, 5.178], [5.666, 9.911, 9.39]], "Ge": [[1.233, 5.55, 4.357], [5.983, 0.379, 1.425], [7.478, 5.16, 10.262], [9.913, 2.836, 7.93]], "In": [[4.546, 5.297, 8.557], [8.223, 7.514, 8.493], [2.863, 0.495, 3.788], [1.739, 3.121, 1.911], [4.623, 1.407, 6.799], [2.738, 6.545, 1.41], [5.462, 7.606, 0.244], [5.257, 8.835, 3.336], [2.795, 8.141, 9.01], [8.192, 2.708, 1.788], [0.135, 8.385, 10.774], [0.55, 8.433, 3.362], [1.975, 3.334, 6.322], [9.245, 4.18, 4.489], [0.499, 8.134, 6.85], [9.055, 0.04, 10.043], [8.37, 9.43, 2.368], [6.509, 5.841, 2.8], [7.032, 4.084, 6.761], [2.793, 10.239, 0.676], [9.818, 5.926, 1.564], [4.294, 8.608, 6.344], [6.589, 2.092, 9.604], [1.11, 5.169, 9.425], [8.208, 7.394, 5.241]], "O": [[9.852, 7.987, 1.813], [2.679, 1.349, 5.866], [4.318, 10.538, 2.103], [1.777, 0.954, 1.729], [0.756, 6.256, 0.435], [4.647, 7.203, 2.136], [1.534, 9.66, 9.938], [7.191, 8.467, 6.709], [0.062, 10.251, 6.635], [2.397, 9.348, 7.212], [1.015, 7.131, 8.64], [6.688, 10.586, 3.202], [7.7, 0.957, 0.731], [6.576, 9.381, 1.046], [6.901, 5.389, 8.58], [8.934, 3.273, 6.51], [9.21, 0.471, 3.448], [5.02, 4.512, 6.593], [6.266, 5.71, 0.625], [3.074, 1.255, 8.431], [0.626, 2.06, 7.381], [8.145, 0.328, 5.826], [7.214, 7.759, 3.324], [7.768, 3.495, 10.61], [2.012, 3.544, 10.701], [9.513, 7.041, 6.88], [3.565, 6.416, 10.28], [0.838, 10.533, 3.854], [9.514, 8.93, 9.355], [6.373, 2.217, 7.544], [8.799, 6.288, 10.391], [10.207, 4.351, 8.694], [1.374, 7.3, 4.939], [1.92, 8.479, 1.763], [1.962, 5.147, 2.734], [4.008, 9.802, 4.679], [10.427, 2.639, 2.117], [9.546, 8.815, 4.444], [8.304, 4.79, 2.315], [9.073, 1.779, 8.992], [0.495, 4.009, 4.997], [2.688, 5.081, 5.366], [5.516, 1.743, 4.885], [4.003, 7.085, 7.672], [7.862, 2.761, 3.869], [10.072, 10.376, 1.024], [5.103, 4.625, 3.648], [10.342, 5.937, 3.669], [7.597, 5.39, 5.11], [6.395, 8.143, 9.294], [5.276, 0.681, 10.498], [5.877, 2.157, 1.986], [7.29, 10.712, 8.871], [2.582, 4.196, 8.178], [3.143, 2.543, 3.389], [5.0, 7.237, 4.916], [4.166, 9.147, 10.236], [5.256, 10.246, 7.414], [4.845, 3.465, 9.598]]}}, "structure_relaxed_by_dft": {"cubic_cell_side_angstrom": 10.778, "positions_angstrom": {"Ga": [[3.139, 2.797, 9.433], [10.73, 0.77, 2.323], [7.268, 1.119, 4.396], [7.176, 10.252, 7.102], [9.878, 10.552, 5.083], [4.96, 2.8, 3.45], [1.678, 0.357, 7.283], [4.456, 5.527, 5.178], [5.654, 9.903, 9.392]], "Ge": [[1.232, 5.559, 4.359], [5.963, 0.381, 1.427], [7.491, 5.152, 10.247], [9.911, 2.841, 7.929]], "In": [[4.551, 5.285, 8.544], [8.216, 7.504, 8.476], [2.87, 0.489, 3.798], [1.733, 3.136, 1.928], [4.613, 1.417, 6.81], [2.734, 6.548, 1.408], [5.456, 7.587, 0.242], [5.255, 8.825, 3.32], [2.796, 8.135, 8.994], [8.185, 2.698, 1.793], [0.137, 8.365, 10.74], [0.542, 8.436, 3.346], [1.974, 3.327, 6.305], [9.237, 4.183, 4.473], [0.493, 8.133, 6.845], [9.058, 0.04, 10.037], [8.357, 9.427, 2.344], [6.514, 5.831, 2.806], [7.024, 4.063, 6.733], [2.782, 10.26, 0.653], [9.812, 5.92, 1.562], [4.319, 8.601, 6.341], [6.594, 2.085, 9.596], [1.126, 5.163, 9.429], [8.195, 7.397, 5.224]], "O": [[9.836, 7.979, 1.796], [2.678, 1.337, 5.869], [4.295, 10.541, 2.104], [1.769, 0.976, 1.711], [0.762, 6.24, 0.446], [4.633, 7.193, 2.135], [1.521, 9.672, 9.909], [7.174, 8.468, 6.692], [0.059, 10.248, 6.648], [2.407, 9.331, 7.199], [1.008, 7.125, 8.643], [6.671, 10.572, 3.203], [7.694, 0.938, 0.741], [6.547, 9.366, 1.045], [6.907, 5.37, 8.562], [8.94, 3.289, 6.502], [9.185, 0.485, 3.443], [5.007, 4.472, 6.585], [6.282, 5.706, 0.629], [3.078, 1.227, 8.45], [0.635, 2.065, 7.384], [8.146, 0.333, 5.832], [7.221, 7.753, 3.3], [7.779, 3.485, 10.608], [2.017, 3.543, 10.708], [9.503, 7.031, 6.864], [3.564, 6.399, 10.263], [0.835, 10.539, 3.855], [9.504, 8.926, 9.329], [6.385, 2.197, 7.534], [8.809, 6.291, 10.373], [10.201, 4.345, 8.726], [1.38, 7.318, 4.934], [1.91, 8.487, 1.738], [1.967, 5.154, 2.738], [4.026, 9.795, 4.681], [10.41, 2.66, 2.143], [9.544, 8.817, 4.446], [8.304, 4.783, 2.314], [9.058, 1.773, 8.979], [0.491, 4.0, 4.974], [2.679, 5.092, 5.379], [5.503, 1.731, 4.895], [4.012, 7.068, 7.657], [7.83, 2.776, 3.874], [10.07, 10.368, 1.023], [5.092, 4.625, 3.638], [10.332, 5.957, 3.665], [7.583, 5.391, 5.094], [6.394, 8.127, 9.287], [5.252, 0.689, 10.494], [5.874, 2.159, 1.985], [7.289, 10.702, 8.888], [2.587, 4.18, 8.171], [3.128, 2.543, 3.407], [5.02, 7.231, 4.91], [4.153, 9.129, 10.239], [5.249, 10.246, 7.421], [4.859, 3.46, 9.595]]}}, "run_times": ["r²SCAN response to a field in our DFT code, 4 runs (97 to 100 atoms): 27 to 30 s each on one H100."]}